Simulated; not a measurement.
{"formula": "Li3P7", "space_group": "P2_12_12_1", "property": "electric field gradients and quadrupole couplings", "method": {"name": "r²SCAN", "program": "dft", "known_error": "In our tests on 74 crystals, 83 quadrupole couplings of various elements lay typically 10% from the measured ones, and within 25% four times in five, though small ones can be far off."}, "notes": ["The gradients are for atoms at rest. Vzz is the tensor's principal value of largest size. A coupling is the size of eQVzz/h, for the isotope's tabulated quadrupole moment Q (Stone, IAEA, INDC(NDS)-0833, 2021). A site's number counts its element's sites in the structure's order.", "The remaining notes are on the crystal's structure and ground state.", "The gap in r²SCAN is typically 20 to 30% too narrow, by our tests."], "caution": "Some of these results are doubtful; see the notes after them.", "structure": {"cell": {"a": 7.625, "b": 9.831, "c": 10.536}, "sites": [["Li", "4a", 0.0703, 0.0255, 0.0147], ["Li", "4a", 0.0977, 0.801, 0.8093], ["Li", "4a", 0.1508, 0.6929, 0.3161], ["P", "4a", 0.0334, 0.9298, 0.2343], ["P", "4a", 0.0339, 0.9436, 0.566], ["P", "4a", 0.0945, 0.6334, 0.0048], ["P", "4a", 0.1265, 0.2816, 0.0046], ["P", "4a", 0.1366, 0.0483, 0.3882], ["P", "4a", 0.1841, 0.4287, 0.6178], ["P", "4a", 0.218, 0.3747, 0.1805]], "relaxed_in": "r²SCAN", "starting_structure": "a calculated one from the Materials Project"}, "values": {"sites": {"Li1": {"Vzz_1e21_V_per_m2": 0.092, "asymmetry": 0.39, "Vzz_axis": "at 85° to its shortest bond (to P)", "isotope": "7Li", "quadrupole_coupling_size_MHz": 0.089, "highest_NQR_line_MHz": 0.046}, "Li2": {"Vzz_1e21_V_per_m2": -0.089, "asymmetry": 0.44, "Vzz_axis": "towards a neighbouring P", "isotope": "7Li", "quadrupole_coupling_size_MHz": 0.086, "highest_NQR_line_MHz": 0.045}, "Li3": {"Vzz_1e21_V_per_m2": 0.082, "asymmetry": 0.13, "Vzz_axis": "at 67° to its shortest bond (to P)", "isotope": "7Li", "quadrupole_coupling_size_MHz": 0.079, "highest_NQR_line_MHz": 0.04}, "P1": {"Vzz_1e21_V_per_m2": 10.4, "asymmetry": 0.92}, "P2": {"Vzz_1e21_V_per_m2": -7.58, "asymmetry": 0.53}, "P3": {"Vzz_1e21_V_per_m2": -7.67, "asymmetry": 0.54}, "P4": {"Vzz_1e21_V_per_m2": 10.7, "asymmetry": 0.93}, "P5": {"Vzz_1e21_V_per_m2": -7.0, "asymmetry": 0.7}, "P6": {"Vzz_1e21_V_per_m2": 10.8, "asymmetry": 0.97}, "P7": {"Vzz_1e21_V_per_m2": -9.19, "asymmetry": 0.04}}}, "ground_state": {"method": "r²SCAN", "program": "dft", "energy_above_hull_meV_per_atom": 3, "magnetic_order": "none"}, "notes_on_the_results": {"notes": ["Where the asymmetry is near 1, Vzz's sign and axis say little."]}, "run_times": {"this_property": ["r²SCAN single point with electric field gradients (40 atoms, 54 k-points): 22 s on 16 vCPUs (AMD EPYC)."]}}